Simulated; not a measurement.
{"formula": "CuIn2S4", "space_group": "Fd-3m", "property": "relaxed structure and formation energy", "method": {"name": "r²SCAN", "program": "dft", "known_error": "On compounds other than oxides and halides in our tests, it missed measured formation enthalpies by 0.06 eV per atom and volumes by 1.6% on average. Its competing phases and elements may have used any of our builds. Put on one zero, their energies agreed within 0.13 meV per atom in nine of ten, but about one magnetic run in fifty ended in another state."}, "notes": ["A learned potential took the relaxation's first steps, and DFT finished it. No distortion of lower symmetry was looked for, except any that an order of spins or orbitals brings, so the crystal may be unstable against one.", "The hull is built from a list of measured and predicted phases of these elements, in the same method. Most of those were relaxed by a learned potential and then loosely by DFT, which in a few left the potential's cell as it was.", "In our tests the cohesive energies of 22 transition metals missed by 0.4 eV per atom on average, and a compound carries its elements' errors in proportion.", "The states at the Fermi level are averaged over about 0.1 eV.", "The formation energy is relative to fcc Cu, tetragonal In and orthorhombic S₈.", "Our list of phases has no other structure of this formula, so none was compared.", "The relaxed crystal is itself among the listed phases, one from the Materials Project."], "structure": {"origin_choice": 2, "cell": {"a": 10.52}, "sites": [["Cu", "8a", 0.125, 0.125, 0.125], ["In", "16d", 0.5, 0.5, 0.5], ["S", "32e", 0.2512, 0.2512, 0.2512]], "relaxed_in": "r²SCAN", "before_relaxation": {"source": "a calculated one from the Materials Project", "space_group": "Fd-3m", "origin_choice": 2, "cell": {"a": 10.604}, "sites": [["Cu", "8a", 0.125, 0.125, 0.125], ["In", "16d", 0.5, 0.5, 0.5], ["S", "32e", 0.2514, 0.2514, 0.2514]]}}, "values": {"formation_energy_eV_per_atom": -0.579, "energy_above_hull_meV_per_atom": 66, "cohesive_energy_eV_per_atom": 3.51, "band_gap_eV": 0.0, "states_at_fermi_level_per_eV_per_atom": 0.63, "unenhanced_sommerfeld_coefficient_mJ_per_K2_per_mol_of_atoms": 1.48, "density_g_per_cm3": 4.81, "volume_Å3_per_atom": 20.79, "magnetic_order": "none", "dimensions_of_bonding": 3, "is_polar": false, "nearest_neighbours_Å": {"Cu–S": 2.3, "In–S": 2.62}, "neighbours": {"Cu": "4 S at 2.30 Å [CuS₄ tetrahedron]", "In": "6 S at 2.62 Å [InS₆ octahedron]", "S": "1 Cu at 2.30 Å and 3 In at 2.62 Å"}, "shortest_distances_of_other_pairs_Å": {"In–In": 3.72}, "lowest_mixture_of_other_formulas": [{"formula": "CuIn5S8", "space_group": "F-43m", "share_of_atoms": 0.667, "formation_energy_eV_per_atom": -0.738, "structure_is_from": "the Materials Project"}, {"formula": "Cu2InS3", "space_group": "Fdd2", "share_of_atoms": 0.286, "formation_energy_eV_per_atom": -0.535, "structure_is_from": "Alexandria"}, {"formula": "S", "share_of_atoms": 0.048}], "energy_above_that_mixture_meV_per_atom": 66}, "notes_on_the_results": {"notes": ["Through its 4 S, Cu shares corners with 12 In. Through its 6 S, In shares edges with 6 In, and corners with 6 Cu.", "No lower state came from starting with parallel or opposed spins."]}, "run_times": {"relaxation_and_ground_state": ["The learned potential PET-MAD, first guess at the structure, which DFT may not use (14 atoms): 12 s on 4 vCPUs (Intel Xeon).", "r²SCAN single point, 8 runs (14 atoms): from 6 s (128 k-points, light settings) to 21 s (5×5×5 k-mesh, spin-polarised, light settings) on 4 vCPUs, summing to 90 s.", "r²SCAN single point, 2 runs (28 atoms, 64 k-points, spin-polarised, light settings): 7 to 16 s each on 16 vCPUs (AMD EPYC).", "r²SCAN relaxation (14 atoms, 5×5×5 k-mesh, 5 steps): 14 s on 4 vCPUs (AMD EPYC).", "r²SCAN single point with band energies (14 atoms, 6×6×6 k-mesh, bands at 47 k-points): 8 s on 16 vCPUs (AMD EPYC).", "Together these used 16 vCPU-minutes."]}}